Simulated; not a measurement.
{"formula": "Ca3Fe2Si3O12", "space_group": "Ia-3d", "property": "the elastic constants, and the bulk, shear and Young's moduli", "method": {"name": "small strains, starting from the crystal as relaxed in vdW-DF2", "program": "VASP 6.6.1", "run_in": "vdW-DF2", "as_run": ["VASP strained the relaxed crystal, in vdW-DF2."], "in_general": "The cell is strained slightly along each independent direction, its atoms are relaxed, and the elastic constants are read from the stresses, in the ground state's own method and magnetic order. The moduli are Hill's means for a dense polycrystal at 0 K. They say how a perfect crystal gives at first, and nothing of when it yields or breaks. Our DFT code, VASP or ABINIT gives the forces and stresses, and our own scripts fit the constants to them. Outside our DFT code they also relax the atoms, and they correct VASP's stress for its cutoff."}, "notes": ["VASP strained the relaxed crystal, in vdW-DF2."], "values": {"bulk_modulus_in_GPa": 131, "shear_modulus_in_GPa": 74, "Young's_modulus_in_GPa": 186}, "structure": {"cell": {"a": 12.321}, "sites": [["Ca", "24c", 0.125, 0, 0.25], ["Fe", "16a", 0, 0, 0], ["Si", "24d", 0.375, 0, 0.25], ["O", "96h", 0.0396, 0.0494, 0.6567]], "relaxed_in": "vdW-DF2", "starting_structure": "a measured one from the Crystallography Open Database"}, "notes_on_the_results": {"notes": ["Elastic constants in GPa (atoms relaxed under strains of about 1%, averaged over magnetic domains): C₁₁ = 236, C₁₂ = 78.7, C₄₄ = 70.4.", "A polycrystal, by Hill's mean: bulk modulus 131 GPa, shear modulus 73.5 GPa, Young's modulus 186 GPa, Poisson's ratio 0.26."]}, "run_times": {"this_calculation": ["The learned potential PET-OMat, finite-difference Hessian to precondition DFT's relaxation, 5 runs (80 atoms): 20 to 43 s each on 4 vCPUs (AMD EPYC), summing to 2.7 min.", "VASP, vdW-DF2 relaxation in a fixed cell for the elastic constants, 5 runs (80 atoms, 4×4×4 k-mesh, spin-polarised): from 69 min (2 steps) to 3.2 h (3 steps) on 32 vCPUs, summing to 12 h.", "Together these used 370 vCPU-hours."]}}